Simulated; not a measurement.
{"formula": "MgGa2O4", "space_group": "Imma", "property": "point defect", "of": {"defect": "Fe on Mg's site"}, "method": {"name": "r²SCAN supercell at one k-point, searched from several starting structures in PBEsol, relaxed in VASP, given its energies by single points in our DFT code, corrected for its size, and set against HSE06's band edges", "program": "VASP 6.6.1 for the supercells' structures, with our DFT code for their energies, our DFT code for the band edges and the permittivity, and pydefect 0.10.1 for the correction", "known_error": "Twenty-nine levels of Ti to Cu, nearly all in tetrahedral semiconductors, were 0.2 eV from measured ones on average, but both in gaps of over 3.5 eV were 0.8 too high; formation energies were 0.5 eV off for Schottky and Frenkel pairs, nearly all in halides, and a like calculation of neutral oxygen vacancies was 0.8 eV off. All those tests but the oxygen vacancies' had VASP's energies for the supercells, and not our DFT code's. The cells weren't relaxed again in our DFT code, which would usually change the energies only slightly. A capture's relaxation and emission peak are more sensitive to that."}, "notes": ["Charges from +4 to −2 were calculated, in a supercell of 84 atoms whose images lie 10.1 Å apart. There, at one mean-value k-point, away from Γ, VASP relaxed 34 defect structures with PBEsol, and then, with r²SCAN, the best at each charge that the defect held. A relaxation stops, often at its first step in the second functional, once it is predicted to gain under 4 meV more in the first or 8 meV in the second, and that gain is counted. One that runs out of steps may have up to 50 meV left. The size correction (after Kumagai and Oba) uses a static permittivity of 9.1 to 10.5 by axis.", "Where Fe has a partly filled d or f shell, its levels are less sure, since r²SCAN misplaces such a shell.", "The remaining notes are on the crystal's structure and ground state.", "The gap in r²SCAN is typically 20 to 30% too narrow, by our tests."], "caution": "Some of these results are doubtful; see the notes after them.", "values": {"host_band_gap_eV": 4.55, "stable_charges": [3, 2, 1, 0], "transition_levels": [{"charges": "+3/+2", "above_valence_band_eV": 0.32, "below_conduction_band_eV": 4.23}, {"charges": "+2/+1", "above_valence_band_eV": 1.34, "below_conduction_band_eV": 3.21}, {"charges": "+1/0", "above_valence_band_eV": 3.57, "below_conduction_band_eV": 0.98}], "formation_energy_with_fermi_level_at_valence_band_top_eV": {"+3": -4.79, "+2": -4.47, "+1": -3.13, "0": 0.44}, "formation_energy_with_fermi_level_in_mid_gap_eV": -0.86, "growth_for_these_energies": {"favours_the_defect": "most", "chemical_potentials_from_elements_at_0_K_eV": {"Fe": 0.0, "Mg": -3.4}, "in_equilibrium_with": ["elemental Fe", "solid Ga₂O₃ from the Materials Project", "solid Fe₃O₄ from the Materials Project"]}, "unpaired_electrons": {"+3": 3, "+2": 2, "+1": 5, "0": 4}, "capture_of_a_carrier": {"charge_before": 0, "captures": "hole", "zero_phonon_line_eV": 3.57, "relaxation_energy_eV": 0.81, "mean_phonon_energy_meV": 73, "huang_rhys_factor": 11.1, "classical_barrier_to_nonradiative_capture_eV": 2.33, "emission_peak_if_radiative_eV": 2.76, "emission_width_at_300_K_eV": 0.61}}, "structure": {"cell": {"a": 5.814, "b": 5.898, "c": 8.241}, "sites": [["Mg", "4c", 0.25, 0.25, 0.25], ["Ga", "4a", 0, 0, 0], ["Ga", "4e", 0, 0.25, 0.6347], ["O", "8h", 0, 0.009, 0.2375], ["O", "8i", 0.2359, 0.25, 0.0003]], "relaxed_in": "r²SCAN", "starting_structure": "a calculated one from the Materials Project"}, "ground_state": {"method": "r²SCAN", "program": "our DFT code", "energy_above_hull_meV_per_atom": 6, "magnetic_order": "none"}, "notes_on_the_results": {"notes": ["Aligned by the mean electrostatic potential, HSE06's valence-band top lies 0.83 eV below r²SCAN's, and its conduction-band bottom 0.28 eV above r²SCAN's, whose gap is 3.44 eV with the supercell's settings. Unless it is said below, a deep level stays put while those edges move, so its depth changes by that edge's shift.", "The formation energies and levels are from single points in our DFT code with r²SCAN, at the same k-point, on the structures that VASP relaxed: the perfect cell's and the defect's at charges of +4, +3, +2, +1 and 0. The elements' energies are our DFT code's too, as the chemical potentials are. The structures, the spins, the orbitals that decide which states count and the relaxation that follows a capture are VASP's. So are r²SCAN's own gap and band edges above, and the energy by which the perfect crystal traps a carrier, which therefore compares only roughly with the energies here. Any other structure's energy is VASP's, plus the two codes' difference at the nearest of those charges.", "At a charge of 0, with four unpaired electrons and 92% of the atoms' spin on one Fe, it has 6 O at 2.07 to 2.11 Å, where Mg had 6 O at 2.04 Å. At a charge of +1, with five unpaired electrons and 85% of the atoms' spin on one Fe, it has 6 O at 2.00 to 2.03 Å, where Mg had 6 O at 2.04 Å. At a charge of +2, with two unpaired electrons and 93% of the atoms' spin on one Fe, it has 6 O at 1.90 to 1.93 Å, where Mg had 6 O at 2.04 Å. At a charge of +3, with three unpaired electrons and 89% of the atoms' spin on one Fe, it has 6 O at 1.88 Å, where Mg had 6 O at 2.04 Å.", "At a charge of 0 the defect can capture a hole from the valence-band top, which frees 3.57 eV. The atoms then move, by 1.0 amu^½ Å in mass-weighted distance, and give 0.81 eV to phonons, so the emission peaks at 2.76 eV. Of that relaxation, 0.35 eV is the correction for the cell's size, mostly for the ions' polarisation beyond it. The motion and its forces are only those within the cell. By the forces that set off that motion, the phonons' mean energy is 73 meV, and so the Huang–Rhys factor is 11. That makes the band 0.58 eV wide at half its height in the cold, and 0.61 eV at 300 K. The two states' parabolas cross 2.3 eV up, which is the classical barrier to capture without light. Any error in HSE06's gap passes into these energies. Stiff modes rule the phonons' mean energy, so the Huang–Rhys factor is a lower bound. This isn't the light of a transition within Fe's own d or f shells, which wasn't calculated. The hole is taken from its band's edge, though by this method it first traps itself in this crystal, by 0.63 eV, which would lower the zero-phonon line by as much. In our tests in GaN, this method's emission peaks were 0.15 to 0.9 eV too low.", "With the Fermi level at the valence-band top, the formation energy is −2.80 eV at a charge of +4. By these runs that charge is never stable, and in a larger cell the defect may not keep it.", "O₂ is taken as no richer than at 1000 K and 1 bar, and all else is at 0 K. With the Fermi level less than 3.13 eV above the valence-band top its energy is below zero, so it would form until it had pushed the Fermi level back.", "The size correction reaches 1.9 eV, so the energy at a charge of +3 is less sure. The level (+3/+2) lies inside r²SCAN's own valence band, and would leave the gap if it moved with that edge to HSE06's. By this method, the last hole at a charge of +3 is bound hardly more deeply, if at all, than one that traps itself in the perfect crystal, which gains 0.63 eV with its self-interaction avoided. So it may belong or pass to the host, and that charge may not be stable. An electron that might trap itself beside it wasn't sought. Only the nearest neighbours are listed, so longer bonds may be left out. HSE06 often makes so wide a gap too narrow, by a few tenths of an eV or, in the widest, by over 2 eV, so levels may lie further from one edge or both than is given, and one just inside the true gap may be missed. The edges' error also passes into the formation energies of charged states, and of those with a shallow or localised carrier.", "The remaining notes are on the crystal's structure and ground state.", "The crystal lies 6 meV per atom above another structure of this formula, one from OQMD in space group P4_122."]}, "run_times": {"this_property": ["Our DFT code, r²SCAN single point, 7 runs: from 5 s (14 atoms, 4×4×4 k-mesh) to 79 s (84 atoms, 1 k-point, spin-polarised, charged cell) on 4 vCPUs (Intel Xeon), summing to 5.6 min.", "Our DFT code, HSE06 single point with band energies (14 atoms, 48 k-points, bands at 1 k-point): 23 s on 16 vCPUs (AMD EPYC).", "Our DFT code, r²SCAN single point with band energies (14 atoms, 5×5×5 k-mesh, bands at 4 k-points): 8 s on 4 vCPUs (AMD EPYC).", "Our DFT code, r²SCAN DFPT Γ-point phonons, permittivity and Born charges with their ground state (14 atoms, 4×4×4 k-mesh, further k-points of its own for the field's response): 25 s on 16 vCPUs (AMD EPYC).", "pydefect, finite-size charge corrections, 40 runs: 1 to 3 s each on 4 vCPUs (AMD EPYC), summing to 87 s.", "Its runs, timed or not, include those on the perfect crystal, and any on an element, but not those behind its hull of competing phases."]}}